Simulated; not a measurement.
{"formula": "Cs2CrO4", "space_group": "Pnma", "property": "relaxed structure and ground state", "method": {"name": "BLYP", "program": "dft", "in_general": "The crystal is relaxed with density functional theory in a plane-wave PAW code, using BLYP, a GGA functional, with spin. DFT starts from a learned potential's guess (PET-MAD or PET-OMat) where that lies near the starting structure, and from the starting structure too where the guess goes far. A few collinear magnetic orders are tried wherever a moment survives, and the relaxation keeps the starting symmetry unless such an order lowers it. All this is at 0 K, for perfectly ordered crystals, without zero-point energy, spin–orbit coupling, a Hubbard U or long-range dispersion forces."}, "structure": {"cell": {"a": 8.707, "b": 6.573, "c": 11.705}, "sites": [["Cs", "4c", 0.0004, 0.25, 0.1979], ["Cs", "4c", 0.3257, 0.25, 0.9199], ["Cr", "4c", 0.2731, 0.25, 0.5837], ["O", "4c", 0.2013, 0.25, 0.4509], ["O", "4c", 0.4637, 0.25, 0.5777], ["O", "8d", 0.213, 0.0418, 0.6521]], "relaxed_in": "BLYP", "starting_structure": "a measured one from the Crystallography Open Database", "before_relaxation": {"space_group": "Pnma", "cell": {"a": 8.363, "b": 6.226, "c": 11.135}, "sites": [["Cs", "4c", 0.019, 0.25, 0.2], ["Cs", "4c", 0.322, 0.25, 0.917], ["Cr", "4c", 0.242, 0.25, 0.583], ["O", "4c", 0.178, 0.25, 0.447], ["O", "4c", 0.433, 0.25, 0.583], ["O", "8d", 0.178, 0.039, 0.65]]}}, "values": {"volume_Å3_per_atom": 23.93, "density_g_per_cm3": 3.79, "formation_energy_eV_per_atom": -2.171, "band_gap_eV": 3.02, "least_direct_gap_eV": 3.02, "magnetic_order": "none"}, "measured": ["Measured at an unlisted temperature: a = 8.363 Å, b = 6.226 Å and c = 11.135 Å (Miller, Zeitschrift für Kristallographie, 1938; COD 1010443). Cells that old were often given in kX units, and so may be 0.2% too short. The relaxed volume is 15.5% larger. In the measured cell, the relaxed fractional coordinates put every atom within 0.30 Å of its measured place. One Cs atom's nearest neighbours in the measured crystal include O at 3.05 Å, and in the relaxed one those two lie 3.44 Å apart."], "notes_on_the_results": {"notes": ["Relaxed Cs₂CrO₄: space group Pnma, 28 atoms in the primitive cell, 23.93 Å³ per atom, 3.79 g/cm³", "Neighbours: Cs1 has 9 O at 3.13 to 3.59 Å. Cs2 has 10 O at 3.15 to 3.74 Å [1 more O at 4.18 Å]. Cr has 4 O (1 at 1.66, 2 at 1.67 and 1 at 1.68 Å) [CrO₄ tetrahedron]. O1 has 1 Cr at 1.68 Å and 5 Cs at 3.13 to 3.60 Å. O2 has 1 Cr at 1.66 Å and 4 Cs (1 at 3.15, 1 at 3.24 and 2 at 3.59 Å). O3 has 1 Cr at 1.67 Å and 5 Cs at 3.19 to 3.74 Å. The shortest Cs–Cr distance is 3.84 Å.", "DFT ends in this structure both from the starting structure and from a learned potential's guess.", "Formation energy: −2.171 eV per atom, from bcc Cs (space group Im-3m), antiferromagnetic bcc Cr (space group Im-3m) and O₂ molecules.", "Magnetism: no moments survive from a start with parallel spins.", "Band gap (BLYP): 3.02 eV, direct, at Γ."]}, "run_times": {"this_calculation": ["The learned potential PET-OMat, first guess at the structure, which DFT may not use (28 atoms): 9 s on 4 vCPUs (AMD EPYC).", "BLYP single point, 3 runs (28 atoms): from 59 s (18 k-points, spin-polarised) to 64 s (72 k-points) on 4 vCPUs (AMD EPYC), summing to 3.1 min.", "BLYP relaxation, 2 runs (28 atoms): 62 s (12 k-points, 7 steps) and 85 s (18 k-points, 8 steps) on 4 vCPUs (AMD EPYC).", "BLYP single point with band energies, 2 runs (28 atoms, 18 k-points): 6 s (bands at 22 k-points) and 8 s (bands at 38 k-points) on 16 vCPUs (AMD EPYC).", "Together these used 27 vCPU-minutes."]}}